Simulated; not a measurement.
{"formula": "MnAg3Au6", "space_group": "P-1", "property": "relaxed structure and formation energy", "method": {"name": "r²SCAN", "program": "dft", "known_error": "On magnetic metals in our tests, it missed measured formation enthalpies by 0.08 eV per atom and volumes by 2% on average. Its competing phases and elements may have used any of our builds. Put on one zero, their energies agreed within 0.13 meV per atom in nine of ten, but about one magnetic run in fifty ended in another state."}, "notes": ["A learned potential took the relaxation's first steps, and DFT finished it. No distortion of lower symmetry was looked for, except any that an order of spins or orbitals brings, so the crystal may be unstable against one.", "The values with spin–orbit coupling rest on a further run, with no atom moved and the spins started along c. All the others leave it out.", "The hull is built from a list of measured and predicted phases of these elements, in the same method. Most of those were relaxed by a learned potential and then loosely by DFT, which in a few left the potential's cell as it was.", "In our tests the cohesive energies of 22 transition metals missed by 0.4 eV per atom on average, and a compound carries its elements' errors in proportion.", "The states at the Fermi level are averaged over about 0.1 eV.", "A label such as Ag1 counts that element's sites, in the structure's order.", "The formation energy is relative to antiferromagnetic δ-Mn (lower in r²SCAN than its usual form), fcc Ag and fcc Au.", "Our list of phases has no other structure of this formula, so none was compared.", "r²SCAN can give a metal moments that are too large, or that the real one lacks, and can choose the wrong order."], "values": {"formation_energy_eV_per_atom": -0.119, "energy_above_hull_meV_per_atom": 23, "cohesive_energy_eV_per_atom": 3.36, "band_gap_eV": 0.0, "states_at_fermi_level_per_eV_per_atom": 0.28, "unenhanced_sommerfeld_coefficient_mJ_per_K2_per_mol_of_atoms": 0.66, "density_g_per_cm3": 15.01, "volume_Å3_per_atom": 17.27, "magnetic_order": "antiferromagnetic", "kind_of_order_is_decided_in_this_method": true, "net_moment_μB_per_formula_unit": 0.0, "formation_energy_with_spin_orbit_eV_per_atom": -0.12, "band_gap_with_spin_orbit_eV": 0.0, "states_at_fermi_level_with_spin_orbit_per_eV_per_atom": 0.29, "dimensions_of_bonding": 3, "is_polar": false, "nearest_neighbours_Å": {"Mn–Au": 2.81, "Au–Au": 2.84, "Ag–Au": 2.86, "Ag–Ag": 2.88}, "neighbours": {"Mn": "9 Au at 2.81 to 2.87 Å, 2 Ag at 2.93 and 2.99 Å and 1 Mn at 3.00 Å [cuboctahedron]", "Ag1": "9 Au at 2.86 to 2.95 Å, 2 Ag at 2.88 and 2.89 Å and 1 Mn at 2.99 Å [cuboctahedron]", "Ag2": "2 Ag at 2.88 and 2.90 Å, 9 Au at 2.88 to 2.93 Å and 1 Mn at 2.93 Å [cuboctahedron]", "Ag3": "9 Au at 2.88 to 2.98 Å and 3 Ag (1 at 2.89 and 2 at 2.90 Å) [cuboctahedron]", "Au1": "1 Mn at 2.85 Å, 6 Au at 2.86 to 3.02 Å and 5 Ag at 2.88 to 2.92 Å [cuboctahedron]", "Au2": "2 Mn at 2.83 and 2.85 Å, 4 Au at 2.84 to 3.02 Å and 6 Ag at 2.89 to 2.96 Å [cuboctahedron]", "Au3": "2 Mn at 2.81 and 2.86 Å, 6 Au at 2.84 to 3.08 Å and 4 Ag at 2.87 to 2.98 Å [cuboctahedron]", "Au4": "6 Au at 2.85 to 2.94 Å, 5 Ag at 2.86 to 2.95 Å and 1 Mn at 2.87 Å [cuboctahedron]", "Au5": "1 Mn at 2.83 Å, 8 Au at 2.87 to 2.94 Å and 3 Ag (1 at 2.88 and 2 at 2.91 Å) [cuboctahedron]", "Au6": "2 Mn at 2.85 and 2.86 Å, 6 Au at 2.86 to 2.94 Å and 4 Ag (1 at 2.89, 2 at 2.90 and 1 at 2.91 Å) [cuboctahedron]"}, "lowest_mixture_of_other_formulas": [{"formula": "AgAu", "space_group": "P4/mmm", "share_of_atoms": 0.6, "formation_energy_eV_per_atom": -0.079, "structure_is_by_analogy": true}, {"formula": "MnAu4", "space_group": "I4/m", "share_of_atoms": 0.25, "formation_energy_eV_per_atom": -0.199, "structure_is_from": "the Materials Project"}, {"formula": "MnAu2", "space_group": "I4/mmm", "share_of_atoms": 0.15, "formation_energy_eV_per_atom": -0.299, "structure_is_from": "the Materials Project"}], "energy_above_that_mixture_meV_per_atom": 23}, "structure": {"cell": {"a": 7.641, "b": 7.662, "c": 7.711, "alpha": 106.8, "beta": 107.11, "gamma": 114.64}, "sites": [["Mn", "2i", 0.1852, 0.2305, 0.154], ["Ag", "2i", 0.028, 0.1787, 0.4585], ["Ag", "2i", 0.2248, 0.579, 0.0499], ["Ag", "2i", 0.4231, 0.9742, 0.6474], ["Au", "2i", 0.0788, 0.5203, 0.3463], ["Au", "2i", 0.1199, 0.8807, 0.2407], ["Au", "2i", 0.261, 0.9257, 0.9453], ["Au", "2i", 0.3245, 0.2756, 0.853], ["Au", "2i", 0.3773, 0.6319, 0.7536], ["Au", "2i", 0.4749, 0.3269, 0.5511]], "relaxed_in": "r²SCAN", "before_relaxation": {"source": "a calculated one from the Alexandria database", "space_group": "P-1", "cell": {"a": 7.693, "b": 7.705, "c": 7.773, "alpha": 106.5, "beta": 107.07, "gamma": 114.55}, "sites": [["Mn", "2i", 0.1865, 0.2333, 0.1547], ["Ag", "2i", 0.0286, 0.1795, 0.4576], ["Ag", "2i", 0.2255, 0.579, 0.0514], ["Ag", "2i", 0.4225, 0.9743, 0.6469], ["Au", "2i", 0.0782, 0.521, 0.3462], ["Au", "2i", 0.1185, 0.8816, 0.2388], ["Au", "2i", 0.26, 0.9267, 0.9456], ["Au", "2i", 0.3242, 0.2761, 0.8527], ["Au", "2i", 0.3779, 0.6326, 0.755], ["Au", "2i", 0.4746, 0.327, 0.5497]]}}, "notes_on_the_results": {"notes": ["Its electrons could fill whole bands, but these overlap the next by at least 1.36 eV."]}, "run_times": {"relaxation_and_ground_state": ["The learned potential PET-OMat, first guess at the structure, which DFT may not use (20 atoms): 8 s on 4 vCPUs (Intel Xeon).", "r²SCAN single point, 27 runs (spin-polarised): from 25 s (20 atoms, 3×3×3 k-mesh) to 3.5 min (40 atoms, 75 k-points, light settings) on 16 vCPUs (Intel Xeon), summing to 47 min.", "r²SCAN relaxation, 5 runs (spin-polarised, 4 steps): from 88 s (20 atoms, 5×5×5 k-mesh) to 7.1 min (40 atoms, 144 k-points) on 16 vCPUs (Intel Xeon), summing to 22 min.", "r²SCAN single point with band energies (40 atoms, 144 k-points, bands at 192 k-points, spin-polarised): 8.2 min on 16 vCPUs (Intel Xeon).", "r²SCAN single point with density of states (40 atoms, 32 k-points, 256-point k-mesh for the density of states, spin-polarised): 3.2 min on 16 vCPUs (Intel Xeon).", "r²SCAN+SOC single point with density of states (40 atoms, 32 k-points, 256-point k-mesh for the density of states): 20 min on 16 vCPUs (Intel Xeon).", "Together these used 27 vCPU-hours."]}}